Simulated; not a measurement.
{"material": "amorphous Bi₅₃Ti₂₉La₁₈ oxide", "family": "optical oxide films and glasses", "design": {"base": "Bi", "second": "La", "second_percent": 18, "third": "Ti", "third_percent": 29, "fourth": null, "fourth_percent": 0}, "nominal_atomic_percent": {"Bi": 20.04, "La": 6.81, "O": 62.19, "Ti": 10.96}, "method": "One cell of this glass, which learned potentials quenched from the melt and DFT then relaxed. One cell's values scatter about the glass's. Springs kept the hot anions from pairing. So fast a quench leaves more disorder than a real glass has, and the composition may really crystallise or unmix. VASP then calculated the cells in r²SCAN+rVV10 at one k-point, without spin. A cell counts as relaxed if no force is over 0.15 eV/Å. A learned potential proposes how the ions follow a strain or a field, and directions in which it slides are pinned. That can leave one cell's modulus a fifth too high. The moduli are Voigt's averages, an upper bound. Neighbours are counted within 1.32 times the cation's usual distance to its three nearest anions, and their means are over the cations. The mean bond length averages each kind of bond's median. The formation energy is from the elements' crystals and molecules, whose runs had their own cutoff and k-meshes, with no correction. ε∞ and the Born charges are plain r²SCAN's. ε∞ and the Born charges are from our DFT code, by perturbation theory on a 3×3×3 mesh, and the ions' part of κ from its r²SCAN+rVV10 forces at one k-point. For the charges and the ions' part, our DFT code first relaxed each cell's atoms and volume again, in r²SCAN+rVV10. ε∞, the other values and any relaxed structure shown are of the cells as VASP had relaxed them. The spectrum is VASP's r²SCAN+U, with a U of 3 eV on La's 4f shell, in Dudarev's form. It is of independent electrons on a 2×2×2 mesh, with the empty bands raised by HSE06's shift from r²SCAN+U's levels. Tauc's line is fitted where α is 30,000 to 200,000 per cm, and no gap is given where it ends well below the cells' lowest transitions. The index is at 633 nm, from our DFT code's ε∞, with that spectrum's dispersion.", "check_against_measurements": {"summary": "Against measurements on dense films and bulk glasses of oxides and oxynitrides, this method's mean error, and its root-mean-square error in a change, were: density 1% low and 5% (45 cases); Young's modulus 18% low and 21% (29 cases); index 1% high and 3% (34 cases); dielectric constant κ 3% low and 37% (76 cases); Tauc gap 13% low and 23% (31 cases, and 1 with no value). Over amorphous materials of all sorts, they were 1% high and 2% for 50 bond lengths, and 1% high and 13% for 53 coordination numbers. No formation energy or thermal conductivity was compared. Those cases had ε∞, the Born charges and the forces from VASP, so the index and κ with our DFT code's haven't been compared with measurements. Those cases had no U on La, so the Tauc gap and the index with it haven't been compared with measurements.", "properties": {"density": {"bar": "met", "least_change_taken_as_resolved": "12%"}, "Young's modulus": {"bar": "missed, with an error in a change of 21% (23% among films), against a bar of 11% and 64% for predicting no change", "least_change_taken_as_resolved": "26%"}, "refractive index": {"bar": "missed, with an error in a change of 4.1% among films, against a bar of 3.5% and 19% for predicting no change", "least_change_taken_as_resolved": "7%"}, "dielectric constant κ": {"bar": "missed, with an error in a change of 37% (45% among films), against a bar of 15% and 90% for predicting no change", "least_change_taken_as_resolved": "57%"}, "Tauc gap": {"bar": "missed, with an error in a change of 23%, against a bar of 9% and 39% for predicting no change", "least_change_taken_as_resolved": "26%"}, "mean bond length": {"bar": "missed, with an error in a change of 2.7% among films, against a bar of 2% and 22% for predicting no change", "least_change_taken_as_resolved": "4%"}, "mean coordination number": {"bar": "missed, with an error in a change of 13% (15% among films), against a bar of 10% and 69% for predicting no change", "least_change_taken_as_resolved": "17%"}}}, "atoms_in_the_cell": {"Bi": 21, "La": 7, "O": 64, "Ti": 11}, "density_g_per_cm3": 7.271, "youngs_modulus_gpa": 68.973, "mean_coordination": 5.59, "mean_bond_length_angstrom": 2.254, "formation_energy_ev_per_atom": -2.4, "static_dielectric_constant": 28.8, "refractive_index": 2.364, "tauc_gap_ev": 3.312, "bulk_modulus_gpa": 56.095, "shear_modulus_gpa": 26.629, "electronic_dielectric_constant": 5.239, "hse06_gap_between_levels_at_gamma_ev": 3.298, "failures": [], "structure_from_the_learned_potential": {"cubic_cell_side_angstrom": 11.723, "positions_angstrom": {"Bi": [[5.116, 10.062, 7.177], [8.597, 8.195, 6.606], [5.957, 7.836, 9.634], [0.916, 4.72, 10.286], [5.304, 7.795, 1.45], [5.953, 2.785, 2.466], [5.85, 6.732, 5.16], [2.755, 5.487, 4.12], [2.684, 8.896, 5.415], [10.32, 1.135, 2.777], [7.363, 4.908, 8.335], [8.429, 10.317, 9.418], [11.271, 4.302, 1.754], [1.066, 2.972, 7.113], [8.83, 9.367, 2.797], [9.014, 4.009, 5.377], [10.536, 1.675, 9.585], [11.329, 10.49, 11.594], [1.918, 11.56, 8.617], [4.481, 3.212, 10.616], [11.426, 8.351, 8.765]], "La": [[3.4, 5.808, 7.89], [7.739, 0.436, 5.924], [5.007, 2.708, 6.084], [4.452, 11.174, 0.124], [11.373, 10.949, 5.79], [9.159, 6.683, 11.019], [11.309, 7.129, 4.422]], "O": [[1.191, 1.058, 5.397], [4.992, 10.198, 5.057], [9.863, 11.489, 10.403], [5.259, 9.8, 2.098], [6.845, 7.67, 11.539], [1.947, 8.709, 2.097], [1.135, 3.454, 0.434], [7.411, 2.787, 6.154], [7.937, 2.441, 1.825], [11.317, 5.05, 5.585], [8.152, 0.598, 8.456], [9.755, 4.118, 7.516], [1.206, 1.808, 2.498], [6.033, 3.114, 8.701], [10.091, 8.854, 10.435], [7.173, 10.01, 7.059], [10.675, 7.323, 6.748], [9.668, 9.033, 4.727], [1.981, 6.811, 5.601], [4.168, 6.97, 3.705], [2.859, 11.297, 3.547], [3.423, 2.556, 4.303], [5.252, 0.943, 10.159], [2.676, 7.771, 8.99], [1.899, 11.25, 0.995], [5.494, 5.841, 9.213], [11.525, 11.111, 2.953], [3.095, 3.289, 7.347], [1.097, 8.044, 11.351], [9.754, 0.709, 4.763], [10.634, 6.307, 9.169], [1.672, 10.125, 7.05], [5.981, 0.61, 1.683], [3.43, 10.399, 9.808], [7.896, 7.273, 8.843], [11.31, 5.967, 0.528], [9.882, 9.692, 7.697], [11.52, 0.568, 7.996], [0.918, 10.177, 9.892], [5.885, 0.981, 4.381], [0.875, 9.331, 4.493], [8.175, 4.58, 10.253], [3.288, 1.714, 0.165], [4.927, 7.815, 6.857], [0.212, 0.957, 11.255], [8.148, 5.277, 1.036], [7.401, 10.587, 3.884], [9.728, 5.616, 3.293], [9.96, 3.376, 0.273], [4.739, 5.124, 5.908], [5.912, 3.642, 0.449], [7.464, 7.576, 2.816], [4.053, 8.528, 11.503], [8.154, 5.856, 5.897], [0.974, 5.127, 7.896], [7.766, 1.84, 10.953], [1.172, 6.135, 2.701], [0.823, 2.774, 9.267], [6.863, 4.699, 3.568], [9.081, 11.608, 1.564], [2.984, 4.866, 10.117], [10.953, 8.2, 2.049], [7.034, 10.903, 11.39], [5.668, 0.716, 7.388]], "Ti": [[1.562, 1.625, 0.663], [8.032, 5.799, 2.731], [5.697, 11.038, 3.566], [2.577, 8.797, 10.395], [7.59, 0.564, 0.631], [1.525, 10.382, 2.602], [6.485, 1.365, 8.948], [2.231, 1.302, 3.973], [10.954, 5.516, 7.356], [0.676, 7.467, 1.354], [8.143, 3.504, 0.094]]}}, "structure_relaxed_by_dft": {"cubic_cell_side_angstrom": 11.643, "positions_angstrom": {"Bi": [[5.054, 10.056, 7.219], [8.536, 8.131, 6.561], [5.883, 7.795, 9.559], [0.824, 4.631, 10.208], [5.244, 7.682, 1.43], [5.888, 2.737, 2.472], [5.824, 6.715, 5.145], [2.787, 5.391, 4.1], [2.729, 8.779, 5.508], [10.247, 1.149, 2.737], [7.329, 4.87, 8.238], [8.377, 10.212, 9.343], [11.234, 4.301, 1.792], [0.983, 2.904, 7.011], [8.725, 9.296, 2.745], [8.974, 3.939, 5.313], [10.394, 1.686, 9.494], [11.254, 10.464, 11.564], [1.861, 11.546, 8.515], [4.419, 3.21, 10.561], [11.382, 8.315, 8.725]], "La": [[3.34, 5.738, 7.84], [7.695, 0.423, 5.907], [4.957, 2.664, 6.076], [4.372, 11.093, 0.159], [11.299, 10.843, 5.693], [9.092, 6.631, 10.937], [11.284, 7.103, 4.373]], "O": [[1.365, 0.977, 5.424], [4.898, 10.11, 5.064], [9.764, 11.442, 10.353], [5.234, 9.689, 2.092], [6.821, 7.616, 11.458], [2.061, 8.662, 1.963], [1.167, 3.464, 0.481], [7.355, 2.761, 6.164], [7.894, 2.37, 1.818], [11.224, 4.985, 5.512], [8.128, 0.627, 8.395], [9.697, 4.027, 7.46], [1.149, 1.845, 2.549], [5.955, 3.095, 8.655], [9.995, 8.809, 10.379], [7.116, 9.938, 7.072], [10.629, 7.3, 6.681], [9.654, 9.013, 4.654], [1.972, 6.697, 5.596], [4.156, 6.956, 3.699], [2.982, 11.261, 3.397], [3.441, 2.585, 4.2], [5.179, 0.989, 10.134], [2.645, 7.796, 8.801], [1.845, 11.203, 0.975], [5.441, 5.781, 9.173], [11.493, 11.062, 2.988], [3.036, 3.247, 7.271], [1.078, 7.993, 11.172], [9.71, 0.785, 4.754], [10.544, 6.25, 9.088], [1.567, 10.006, 7.029], [5.927, 0.58, 1.7], [3.416, 10.383, 9.707], [7.853, 7.239, 8.717], [11.239, 5.954, 0.509], [9.812, 9.646, 7.636], [11.396, 0.601, 7.86], [0.902, 10.165, 9.834], [5.825, 0.969, 4.378], [1.005, 9.267, 4.381], [8.143, 4.523, 10.169], [3.294, 1.723, 0.28], [4.878, 7.74, 6.842], [0.145, 1.015, 11.257], [8.061, 5.232, 1.033], [7.322, 10.481, 3.893], [9.67, 5.688, 3.246], [9.899, 3.383, 0.289], [4.676, 5.067, 5.813], [5.894, 3.626, 0.443], [7.283, 7.492, 2.794], [4.058, 8.455, 11.325], [8.145, 5.802, 5.897], [0.93, 5.069, 7.838], [7.692, 1.807, 10.864], [1.192, 6.11, 2.659], [0.857, 2.658, 9.179], [6.881, 4.591, 3.608], [9.005, 11.445, 1.579], [2.892, 4.919, 10.092], [10.981, 8.236, 1.999], [6.929, 10.81, 11.314], [5.617, 0.68, 7.389]], "Ti": [[1.545, 1.621, 0.711], [7.956, 5.752, 2.726], [5.599, 10.935, 3.562], [2.566, 8.768, 10.252], [7.52, 0.528, 0.631], [1.573, 10.27, 2.602], [6.465, 1.378, 8.96], [2.281, 1.285, 3.922], [10.857, 5.483, 7.289], [0.722, 7.428, 1.281], [8.082, 3.477, 0.1]]}}, "run_times": ["r²SCAN response to a field in our DFT code, 8 runs (98 to 103 atoms): 34 to 49 s each on one H100.", "r²SCAN+rVV10 relaxation in our DFT code, 4 runs (98 to 103 atoms): 140 to 344 s each on 8 vCPUs (AMD EPYC, Intel Xeon).", "r²SCAN+rVV10 force constants in our DFT code, along moves proposed by the learned potential PET-MAD-S 1.6, 4 runs (98 to 103 atoms): 200 to 733 s each on 8 vCPUs (AMD EPYC, Intel Xeon)."]}